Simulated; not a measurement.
{"formula": "ScRuZn", "space_group": "I4mm", "property": "Bader charges", "method": {"name": "r²SCAN, with Bader's analysis of the density", "program": "our DFT code", "known_error": "In our tests on over 100 crystals, our DFT code's and VASP's mean charges of an element differed by 0.01 e in the median, and by about 0.3 e at most, in perchlorates, where our DFT code's match a calculation with all the electrons."}, "notes": ["A Bader charge is not an oxidation state: in a salt it's usually smaller, and in an alloy it also counts how the atoms share the space.", "Our own script averages the atoms' charges, and gives any maximum of the density on a bond between two like atoms of a non-metal or metalloid to those atoms.", "Electrons between the atoms, as in an electride, count as an atom's unless the density has a maximum there."], "structure": {"cell": {"a": 3.277, "c": 8.855}, "sites": [["Sc", "2a", 0, 0, 0], ["Ru", "2a", 0, 0, 0.3343], ["Zn", "2a", 0, 0, 0.6905]], "relaxed_in": "r²SCAN", "starting_structure": "a calculated one from the Alexandria database"}, "values": {"mean_charges_e": {"Sc": 1.5, "Ru": -1.24, "Zn": -0.26}, "mean_basin_volumes_Å3": {"Sc": 10.5, "Ru": 21.6, "Zn": 15.4}}, "ground_state": {"method": "r²SCAN", "program": "our DFT code", "energy_above_hull_meV_per_atom": 65, "magnetic_order": "none"}, "run_times": {"this_property": ["Our DFT code, r²SCAN single point with Bader charges (3 atoms, 4,608 k-points): 30 s on 4 vCPUs (Intel Xeon)."]}}